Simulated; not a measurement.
{"formula": "GaBF4", "space_group": "I-42m", "property": "infrared spectrum", "method": {"name": "r²SCAN, from the harmonic vibrations at Γ and the Born charges", "program": "dft", "known_error": "In our tests of r²SCAN on 200 measured infrared and Raman lines of 41 crystals, half of the frequencies were within 1.6% and nine in ten within 7%, soft ones worst, but no intensity was compared with a measurement."}, "notes": ["Only a few kinds of bond are examined in naming a mode's motion, so it may also stretch others.", "The lines are at their harmonic, transverse frequencies, and a negative one is imaginary. Stability away from Γ wasn't calculated. Intensities are areas, averaged over directions and for a mole of the formula as it's written. A relative one has the largest as 100, and is null where symmetry forbids the line. Brackets give the direction of the field that is absorbed. Only the main shares of the kinetic energy are given.", "The remaining notes are on the crystal's structure and ground state.", "The gap of a halide in r²SCAN is typically 25 to 35% too narrow, by our tests."], "caution": "Some of these results are doubtful; see the notes after them.", "structure": {"cell": {"a": 5.218, "c": 6.757}, "sites": [["Ga", "2a", 0, 0, 0], ["B", "2b", 0, 0, 0.5], ["F", "8i", 0.1544, 0.1544, 0.3787]], "relaxed_in": "r²SCAN", "starting_structure": "a calculated one, made by putting other elements into a structure from the Materials Project or the Crystallography Open Database and relaxing it with the learned potential PET-OMat"}, "values": {"infrared_active_lines": 7, "strongest_line_cm-1": null, "as_calculated_for_the_unstable_structure": {"strongest_line_cm-1": 1019, "its_intensity_km_per_mol": 1483, "total_intensity_km_per_mol": 2585, "highest_polar_longitudinal_frequency_cm-1": 1108, "lines": [{"frequency_cm-1": -41, "symmetry": "E (⊥ c)", "relative_intensity": 5, "raman_active": true, "kinetic_energy": "F 99%", "motion": "turns BF₄ groups"}, {"frequency_cm-1": 48, "symmetry": "A2", "relative_intensity": null, "raman_active": false, "kinetic_energy": "F 100%", "motion": "turns BF₄ groups"}, {"frequency_cm-1": 59, "symmetry": "E (⊥ c)", "relative_intensity": 9, "raman_active": true, "kinetic_energy": "Ga 55%, F 41%"}, {"frequency_cm-1": 63, "symmetry": "B2 (∥ c)", "relative_intensity": 7, "raman_active": true, "kinetic_energy": "Ga 55%, F 40%"}, {"frequency_cm-1": 333, "symmetry": "B1", "relative_intensity": null, "raman_active": true, "kinetic_energy": "F 100%", "motion": "bends BF₄ groups"}, {"frequency_cm-1": 361, "symmetry": "A1", "relative_intensity": null, "raman_active": true, "kinetic_energy": "F 100%", "motion": "bends BF₄ groups"}, {"frequency_cm-1": 508, "symmetry": "E (⊥ c)", "relative_intensity": 0, "raman_active": true, "kinetic_energy": "F 92%", "motion": "bends BF₄ groups"}, {"frequency_cm-1": 523, "symmetry": "B2 (∥ c)", "relative_intensity": 2, "raman_active": true, "kinetic_energy": "F 92%", "motion": "bends BF₄ groups"}, {"frequency_cm-1": 763, "symmetry": "A1", "relative_intensity": null, "raman_active": true, "kinetic_energy": "F 100%", "motion": "stretches B–F symmetrically"}, {"frequency_cm-1": 1019, "symmetry": "E (⊥ c)", "relative_intensity": 100, "raman_active": true, "kinetic_energy": "B 80%, F 20%", "motion": "stretches B–F antisymmetrically"}, {"frequency_cm-1": 1025, "symmetry": "B2 (∥ c)", "relative_intensity": 50, "raman_active": true, "kinetic_energy": "B 81%, F 19%", "motion": "stretches B–F antisymmetrically"}]}}, "ground_state": {"method": "r²SCAN", "program": "dft", "energy_above_hull_meV_per_atom": 29, "magnetic_order": "none"}, "notes_on_the_results": {"notes": ["By symmetry, the optical modes are 2A1 + B1, seen in Raman spectra alone; 3B2 + 4E, seen in both Raman and infrared spectra; and A2, seen in neither.", "No line or strength counts as a value, since the structure is unstable.", "The Born charges, as means over directions and each element's atoms, are 1.76 for Ga, 2.46 for B and −1.06 for F. A line's dipole needn't follow from the mean Born charges, since their principal values run from −1.59 to −0.49 for F.", "An imaginary frequency means that in r²SCAN the crystal would distort along that vibration. Moving the atoms along the vibration at 41i cm⁻¹ would lower the space group to Cm or C2, or further, depending on how its components are combined.", "The remaining notes are on the crystal's structure and ground state.", "Another structure of this formula, one built by analogy with a form of InBF₄, in space group Pnma, lies 18 meV per atom below the crystal."]}, "run_times": {"this_property": ["r²SCAN DFPT Γ-point phonons, permittivity and Born charges with their ground state (6 atoms, 5×5×5 k-mesh, further k-points of its own for the field's response): 18 s on 4 vCPUs (AMD EPYC 9R45)."]}}